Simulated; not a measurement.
{"formula": "CoInCl6", "space_group": "C2", "property": "spin–orbit splittings at the band edges", "method": {"name": "r²SCAN with spin–orbit coupling", "program": "dft", "known_error": "In our tests on 11 semiconductors with no atom heavier than tellurium, r²SCAN's split-off energies were typically 5% under the measured ones (in Carrier and Wei, arXiv:cond-mat/0403409), while its gaps are usually too narrow, and its spin splittings have had only one test against measurement (Sakano et al., arXiv:1205.3005)."}, "notes": ["The bands, and so the gap, were made self-consistent with spin–orbit coupling, with no atom moved.", "Coordinates of k are in the reciprocal axes of the conventional cell.", "The remaining notes are on the crystal's structure and ground state.", "In a compound of low-spin Fe, Co or Ni without moments, the gap in r²SCAN+U+rVV10 can be too wide as well as too narrow."], "values": {"r²SCAN_gap_without_the_coupling_eV": 1.84, "r²SCAN_gap_with_the_coupling_eV": 1.83, "valence_top_at": "near k = (0.5, 0.24, −0.54)", "conduction_bottom_at": "near k = (0.01, 0.98, −0.5)", "valence_spin_splitting_meV": 4, "valence_spin_splitting_coefficient_α_eV_Å": "under 0.05", "conduction_spin_splitting_meV": 0, "conduction_spin_splitting_coefficient_α_eV_Å": "under 0.05"}, "structure": {"cell": {"a": 6.122, "b": 10.575, "c": 6.083, "beta": 109.16}, "sites": [["Co", "2a", 0, 0, 0], ["In", "2a", 0, 0.3331, 0], ["Cl", "4c", 0.221, 0.1506, 0.2352], ["Cl", "4c", 0.2251, 0.9987, 0.7708], ["Cl", "4c", 0.2275, 0.851, 0.2334]], "relaxed_in": "r²SCAN+U+rVV10 (U = 2.3 eV on Co)", "starting_structure": "a calculated one from the Open Quantum Materials Database"}, "ground_state": {"method": "r²SCAN+U+rVV10", "program": "dft", "energy_above_hull_meV_per_atom": 58, "magnetic_order": "none"}, "notes_on_the_results": {"notes": ["Without the coupling, neither edge is a threefold level that lies clear of the other bands, so no split-off energy is given.", "Spins at the valence edge: the band's two branches lie 3.6 meV apart. The edge lies 0.161 Å⁻¹ from the zone-boundary point k = (0.5, 0.5, −0.5), where time reversal makes them meet, and under 1 meV higher than the band there. Near that point they have no splitting that is linear in k, or one with a coefficient under 0.05 eV Å. The fit gives about 0.018, which is too small to be resolved here.", "Spins at the conduction edge: the band's two branches lie within 1 meV of each other. Near the zone-boundary point k = (0, 1, 0.5) they have no splitting that is linear in k, or one with a coefficient under 0.05 eV Å. The fit gives about 0.007, which is too small to be resolved here."]}, "run_times": {"this_property": ["r²SCAN single point, 2 runs (8 atoms): 10 s (60 k-points) and 23 s (6×6×6 k-mesh) on 4 vCPUs (Intel Xeon).", "r²SCAN single point with band energies, 2 runs (8 atoms, 60 k-points): 25 s (bands at 23 k-points) and 44 s (bands at 94 k-points) on 4 vCPUs (Intel Xeon).", "r²SCAN+SOC single point with band energies (8 atoms, 60 k-points, with a search for the band edges over many further k-points): 40 s on 16 vCPUs (Intel Xeon).", "Together these used 17 vCPU-minutes."]}}